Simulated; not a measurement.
{"material": "amorphous Si₆₁H₂₅C₁₄ at 2.013 g/cm³", "family": "covalent amorphous films", "design": {"base": "Si", "second": "C", "second_percent": 14, "third": "H", "third_percent": 25, "fourth": null, "fourth_percent": 0, "packing": 89}, "nominal_atomic_percent": {"C": 14.0, "H": 25.0, "Si": 61.0}, "method": "One cell of this glass, which learned potentials quenched from the melt and DFT then relaxed. One cell's values scatter about the glass's. Springs hindered gas molecules from forming while it was hot, and where there is Si they also hinder any O from bonding to C or H. The density is an input. So fast a quench leaves far more dangling bonds than a real film has, and the composition may really crystallise or unmix. VASP then calculated the cells in r²SCAN+rVV10 at one k-point, without spin. A cell counts as relaxed if no force is over 0.15 eV/Å. A learned potential proposes how the ions follow a strain or a field, and directions in which it slides are pinned. That can leave one cell's modulus a fifth too high. The moduli are Voigt's averages, an upper bound. Neighbours are counted within 0.4 Å of the sum of their covalent radii but not across four-membered rings, and their means are over the atoms other than hydrogen. The mean bond length averages each kind of bond's median, and leaves out bonds to hydrogen. The formation energy is from the elements' crystals and molecules, whose runs had their own cutoff and k-meshes, with no correction. The electrons' responses are plain r²SCAN's. The spectrum is of independent electrons on a finer mesh, with the empty bands raised by HSE06's shift. The index is at 633 nm, from ε∞ in a finite field, with that spectrum's dispersion. A defect's absorption can pull a cell's index below √ε∞.", "check_against_measurements": {"summary": "Against measurements on deposited films, at their measured densities, this method's mean error, and its root-mean-square error in a change, were: Young's modulus 15% high and 31% (9 cases, and 4 with no value); index 31% high and 76% (10 cases, and 7 with no value); dielectric constant κ 4% low and 23% (13 cases, and 1 with no value). Over amorphous materials of all sorts, they were 1% high and 2% for 50 bond lengths, and 1% high and 13% for 53 coordination numbers. The index did no better than predicting no change. No formation energy or thermal conductivity was compared.", "properties": {"Young's modulus": {"bar": "missed, with an error in a change of 31%, against a bar of 22% and 143% for predicting no change", "least_change_taken_as_resolved": "37%"}, "dielectric constant κ": {"bar": "missed, with an error in a change of 23%, against a bar of 15% and 40% for predicting no change", "least_change_taken_as_resolved": "27%"}, "mean bond length": {"bar": "missed, with an error in a change of 2.7% among films, against a bar of 2% and 22% for predicting no change", "least_change_taken_as_resolved": "4%"}, "mean coordination number": {"bar": "missed, with an error in a change of 13% (15% among films), against a bar of 10% and 69% for predicting no change", "least_change_taken_as_resolved": "17%"}}, "failed": {"refractive index": "an error in a change of 76%, against a bar of 3.5% and 18% for predicting no change"}}, "caution": "Some of these results are doubtful; see the notes after them.", "atoms_in_the_cell": {"C": 17, "H": 30, "Si": 73}, "density_g_per_cm3": 2.013, "youngs_modulus_gpa": 87.793, "mean_coordination": 3.911, "mean_bond_length_angstrom": 2.244, "formation_energy_ev_per_atom": 0.185, "pressure_gpa": -0.64, "bulk_modulus_gpa": 55.038, "shear_modulus_gpa": 35.568, "hse06_gap_between_levels_at_gamma_ev": 0.202, "failures": ["It gave no response to a field. Its gap in r²SCAN is under 0.25 eV, which is too narrow for a finite field."], "structure_from_the_learned_potential": {"cubic_cell_side_angstrom": 12.352, "positions_angstrom": {"C": [[7.045, 2.026, 10.093], [1.729, 11.892, 3.995], [5.983, 1.299, 10.941], [7.444, 11.741, 6.143], [11.538, 11.445, 10.95], [1.787, 1.026, 4.129], [2.36, 11.767, 7.809], [4.286, 12.35, 5.571], [0.138, 11.281, 9.759], [1.847, 10.971, 6.837], [1.189, 1.777, 8.758], [2.965, 9.543, 4.265], [8.845, 11.689, 5.544], [10.738, 0.387, 10.926], [3.004, 12.338, 10.628], [4.226, 1.681, 8.51], [11.027, 0.512, 2.66]], "H": [[10.042, 0.675, 2.228], [0.707, 11.516, 4.077], [1.085, 1.337, 4.91], [7.373, 0.222, 6.853], [11.739, 0.275, 1.869], [11.123, 9.258, 2.85], [7.547, 2.864, 0.603], [1.502, 1.579, 3.235], [11.792, 11.062, 5.577], [6.246, 0.235, 10.917], [12.109, 11.402, 11.885], [10.071, 0.467, 11.787], [9.97, 2.529, 0.859], [7.304, 10.832, 6.728], [5.087, 2.288, 8.218], [9.584, 11.574, 6.339], [11.871, 11.474, 8.867], [6.072, 1.573, 11.993], [6.939, 1.784, 9.034], [9.107, 0.24, 4.994], [8.016, 1.596, 10.363], [10.127, 0.462, 10.023], [11.348, 1.414, 3.183], [11.663, 0.748, 6.972], [10.977, 12.033, 3.361], [9.663, 2.38, 4.868], [11.411, 1.251, 10.941], [9.494, 10.692, 1.688], [7.871, 1.051, 2.672], [8.962, 10.839, 4.868]], "Si": [[2.681, 8.997, 8.978], [4.199, 1.439, 10.364], [0.488, 9.379, 9.532], [0.266, 10.052, 6.291], [0.688, 5.61, 7.47], [4.535, 7.4, 11.478], [7.336, 3.915, 10.316], [7.468, 11.015, 9.483], [7.817, 7.811, 5.668], [3.847, 10.636, 10.217], [1.854, 4.916, 11.336], [0.33, 4.864, 4.247], [1.475, 4.03, 2.344], [9.74, 4.086, 10.341], [4.59, 8.67, 4.441], [0.761, 8.006, 0.845], [4.863, 1.995, 2.742], [5.437, 10.565, 8.407], [8.772, 5.027, 3.43], [2.284, 5.042, 9.09], [3.444, 5.353, 2.15], [5.639, 10.626, 1.103], [3.828, 5.517, 5.91], [7.156, 5.461, 8.491], [7.852, 8.465, 3.364], [3.519, 1.58, 4.666], [4.131, 0.055, 7.493], [8.236, 7.274, 9.755], [6.954, 6.386, 4.014], [2.898, 3.375, 6.041], [10.367, 6.371, 10.139], [9.654, 6.372, 6.198], [10.476, 9.857, 11.062], [3.723, 6.921, 9.308], [6.083, 11.98, 4.854], [1.58, 0.094, 9.376], [1.617, 2.188, 0.669], [3.996, 9.528, 12.245], [5.214, 6.531, 7.575], [1.894, 10.089, 0.778], [2.845, 11.101, 5.28], [4.641, 6.347, 3.923], [6.913, 1.533, 3.716], [12.114, 2.006, 7.642], [6.889, 7.849, 11.685], [8.406, 7.704, 1.192], [7.16, 10.228, 11.724], [2.682, 6.596, 0.368], [2.421, 12.334, 0.088], [9.136, 9.827, 0.529], [5.733, 8.649, 6.661], [11.238, 9.023, 7.892], [4.195, 12.323, 1.678], [0.231, 4.038, 0.354], [0.555, 3.653, 6.175], [12.015, 8.068, 3.019], [2.693, 10.802, 2.815], [10.762, 6.21, 4.069], [9.156, 9.43, 9.116], [8.382, 3.151, 4.81], [1.681, 6.437, 5.521], [1.328, 8.615, 4.693], [8.778, 5.352, 1.166], [11.852, 7.981, 11.211], [4.812, 3.774, 1.176], [8.665, 4.323, 6.923], [11.094, 6.737, 7.961], [6.944, 4.2, 0.272], [6.143, 10.046, 3.328], [2.667, 2.735, 8.265], [10.307, 3.83, 0.224], [10.131, 3.104, 8.298], [3.361, 3.157, 11.806]]}}, "structure_relaxed_by_dft": {"cubic_cell_side_angstrom": 12.352, "positions_angstrom": {"C": [[7.055, 2.019, 10.106], [1.704, 11.885, 3.988], [5.995, 1.283, 10.953], [7.445, 11.72, 6.135], [11.556, 11.432, 10.945], [1.732, 1.022, 4.181], [2.395, 11.76, 7.827], [4.281, 0.021, 5.544], [0.156, 11.297, 9.744], [1.873, 10.944, 6.848], [1.224, 1.781, 8.699], [2.957, 9.539, 4.24], [8.851, 11.687, 5.535], [10.741, 0.369, 10.93], [3.012, 0.004, 10.632], [4.255, 1.707, 8.516], [11.018, 0.511, 2.666]], "H": [[10.037, 0.668, 2.218], [0.692, 11.473, 4.062], [1.064, 1.276, 5.019], [7.369, 0.191, 6.862], [11.735, 0.23, 1.891], [11.116, 9.294, 2.836], [7.555, 2.856, 0.59], [1.372, 1.603, 3.331], [11.791, 11.071, 5.568], [6.236, 0.21, 10.913], [12.138, 11.394, 11.877], [10.072, 0.442, 11.795], [9.926, 2.56, 0.862], [7.308, 10.797, 6.707], [5.128, 2.312, 8.238], [9.597, 11.598, 6.333], [11.889, 11.502, 8.847], [6.096, 1.544, 12.012], [6.956, 1.766, 9.045], [9.085, 0.241, 4.969], [8.036, 1.612, 10.393], [10.126, 0.429, 10.024], [11.345, 1.433, 3.153], [11.653, 0.709, 6.971], [10.951, 12.063, 3.406], [9.64, 2.36, 4.868], [11.407, 1.243, 10.942], [9.549, 10.683, 1.676], [7.854, 1.074, 2.666], [8.983, 10.833, 4.862]], "Si": [[2.68, 9.01, 8.984], [4.215, 1.446, 10.374], [0.486, 9.394, 9.472], [0.264, 10.066, 6.294], [0.694, 5.615, 7.485], [4.551, 7.339, 11.511], [7.332, 3.917, 10.321], [7.487, 10.993, 9.471], [7.795, 7.79, 5.683], [3.83, 10.642, 10.221], [1.842, 4.924, 11.354], [0.308, 4.869, 4.253], [1.491, 4.015, 2.369], [9.726, 4.099, 10.339], [4.596, 8.693, 4.419], [0.748, 8.008, 0.829], [4.838, 1.998, 2.727], [5.424, 10.583, 8.4], [8.779, 5.041, 3.428], [2.285, 5.053, 9.111], [3.448, 5.364, 2.168], [5.653, 10.623, 1.081], [3.81, 5.542, 5.89], [7.145, 5.455, 8.496], [7.874, 8.464, 3.387], [3.484, 1.593, 4.649], [4.145, 0.085, 7.48], [8.211, 7.292, 9.755], [6.952, 6.38, 4.018], [2.896, 3.4, 6.021], [10.345, 6.396, 10.123], [9.671, 6.373, 6.19], [10.494, 9.833, 11.056], [3.733, 6.933, 9.33], [6.079, 11.986, 4.845], [1.601, 0.108, 9.368], [1.642, 2.159, 0.751], [4.005, 9.51, 12.22], [5.199, 6.516, 7.584], [1.91, 10.071, 0.762], [2.835, 11.106, 5.278], [4.66, 6.36, 3.918], [6.895, 1.552, 3.712], [12.132, 1.978, 7.601], [6.874, 7.884, 11.704], [8.4, 7.707, 1.203], [7.2, 10.249, 11.733], [2.667, 6.605, 0.391], [2.407, 12.327, 0.098], [9.174, 9.808, 0.533], [5.684, 8.632, 6.654], [11.214, 9.025, 7.869], [4.192, 12.302, 1.684], [0.246, 3.981, 0.352], [0.536, 3.662, 6.172], [11.994, 8.093, 3.009], [2.678, 10.801, 2.799], [10.762, 6.24, 4.059], [9.182, 9.418, 9.119], [8.374, 3.162, 4.799], [1.657, 6.456, 5.52], [1.305, 8.622, 4.688], [8.781, 5.366, 1.158], [11.903, 7.969, 11.152], [4.811, 3.785, 1.164], [8.656, 4.324, 6.923], [11.092, 6.739, 7.947], [6.952, 4.202, 0.274], [6.165, 10.051, 3.316], [2.706, 2.775, 8.243], [10.315, 3.845, 0.217], [10.145, 3.091, 8.31], [3.349, 3.158, 11.812]]}}, "notes_on_the_results": {"known_limit": "A later test found that the cells of amorphous Si₆₁H₂₅C₁₄ at 2.013 g/cm³ (a packing of 89) have partly unmixed. On average, Si is 85% of the atoms in a cell's richer half and 43% in the other, where a random mix would give about 68% and 54%. The means over the cells may therefore depend on their size, and needn't be a uniform film's. "}, "run_times": ["melt and quenches on learned NEPs in LAMMPS, and an anneal on PET-MAD-S 1.6, 6 runs (119 to 121 atoms): 3,754 to 5,553 s each on 4 vCPUs (AMD EPYC, Intel Xeon).", "r²SCAN+rVV10 relaxation in VASP, 6 runs (119 to 121 atoms): 433 to 1,039 s each on 16 vCPUs (AMD EPYC, Intel Xeon).", "a step, with no result, 4 runs: 51 to 136 s each on 16 vCPUs (AMD EPYC, Intel Xeon).", "r²SCAN+rVV10 elastic constants in VASP, 6 runs (119 to 121 atoms): 1,075 to 1,675 s each on 16 vCPUs (AMD EPYC, Intel Xeon).", "HSE06 levels in VASP, 4 runs (119 to 121 atoms): 124 to 1,038 s each on 16 vCPUs (AMD EPYC, Intel Xeon).", "r²SCAN optical spectrum in VASP, 4 runs (119 to 121 atoms): 524 to 1,004 s each on 16 vCPUs (AMD EPYC, Intel Xeon)."]}